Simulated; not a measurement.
{"formula": "Nb6Zn7", "space_group": "R-3m", "property": "vacancy", "of": {"defect": "Nb vacancy", "site": ["Nb", "6c", 0, 0, 0.3508], "charge": 0}, "method": {"name": "r²SCAN supercell, relaxed in a fixed cell", "program": "dft", "known_error": "In 25 pure metals the vacancy's energy was 0.3 eV from the measured one on average and up to 1.1 eV off; no alloy or metallic compound was checked, and of magnetic compounds only two oxides, whose O vacancies were 0.3 and 0.9 eV too high."}, "notes": ["It is in a supercell of 52 atoms that repeats every 10.1 Å.", "In the compound the chemical potential of Nb is at most its element's, and wherever it is lower, the vacancy costs less by as much.", "An element's sites are numbered in the order in which the structure lists them."], "structure": {"cell": {"a": 5.049, "c": 27.27}, "sites": [["Nb", "6c", 0, 0, 0.1648], ["Nb", "6c", 0, 0, 0.3508], ["Nb", "6c", 0, 0, 0.4554], ["Zn", "3a", 0, 0, 0], ["Zn", "18h", 0.1641, 0.8359, 0.7419]], "relaxed_in": "r²SCAN", "starting_structure": "a calculated one from the Materials Project"}, "values": {"formation_energy_with_its_atom_put_in_its_element_eV": 2.74, "the_same_with_no_atom_moved_eV": 2.84, "element_as": "bcc Nb (space group Im-3m)", "change_of_net_moment_muB": 0.0}, "ground_state": {"method": "r²SCAN", "program": "dft", "energy_above_hull_meV_per_atom": 0, "magnetic_order": "none"}, "notes_on_the_results": {"notes": ["Of the sites that DFT relaxed, the cheapest is Nb2.", "Relaxing moves the nearest atoms: 4 Nb by 0.05 Å inwards on average; 12 Zn by 0.02 Å outwards on average.", "A learned potential (PET-OMat) gave DFT its first guesses, and found no other low minimum by pushing the atoms around this vacancy. Also relaxed: Nb1 from a pushed guess, at the same energy (its largest move is Zn's 2.90 Å and its shortest new contact is Zn–Zn at 2.90 Å); Nb3, 0.14 eV higher (its largest move is Nb's 0.38 Å); Nb1 from its first guess, 0.63 eV higher (its largest move is Nb's 0.08 Å). Part of that comparison is only on the relaxation's coarser k-points."]}, "run_times": {"this_property": ["The learned potential PET-OMat, relaxations of a supercell with a vacancy (51 atoms, 3 defect positions): 46 s on 16 vCPUs (Intel Xeon).", "r²SCAN relaxation in a fixed cell, 6 runs (25 k-points): from 21 s (52 atoms, 4 steps) to 34 s (51 atoms, 5 steps) on 16 vCPUs (AMD EPYC), summing to 2.7 min.", "r²SCAN single point, 16 runs: from 11 s (51 atoms, 25 k-points) to 2.4 min (51 atoms, 6×6×6 k-mesh) on 16 vCPUs (AMD EPYC), summing to 13 min.", "r²SCAN single point (13 atoms, 100 k-points): 8 s on 4 vCPUs (AMD EPYC).", "Together these used 4.3 vCPU-hours.", "Its runs, timed or not, include those on the perfect crystal, but not any shared ones behind its element's energy."]}}